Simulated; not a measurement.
{"formula": "CdTaSbO6", "space_group": "P-31c", "property": "electric field gradients and quadrupole couplings", "method": {"name": "r²SCAN", "program": "dft", "known_error": "In our tests on 74 crystals, 83 quadrupole couplings of various elements lay typically 10% from the measured ones, and within 25% four times in five, though small ones can be far off."}, "notes": ["The gradients are for atoms at rest. Vzz is the tensor's principal value of largest size. A coupling is the size of eQVzz/h, for the isotope's tabulated quadrupole moment Q (Stone, IAEA, INDC(NDS)-0833, 2021).", "Spin–orbit coupling is left out, which can move the gradients at and beside Ta and Sb. In our tests it moved some heavy elements' by next to nothing, and Bi's in Bi₂Se₃ by over half.", "The remaining notes are on the crystal's structure and ground state.", "In a wide-gap oxide of Ti, V, Nb, Ta, Mo or W, the gap in r²SCAN is typically 0 to 15% below the measured edge of absorption, by our tests."], "values": {"sites": {"Cd": {"Vzz_1e21_V_per_m2": 0.77, "asymmetry": 0.0}, "Ta": {"Vzz_1e21_V_per_m2": 17.9, "asymmetry": 0.0, "isotope": "181Ta", "quadrupole_coupling_size_MHz": 1373, "highest_NQR_line_MHz": 294}, "Sb": {"Vzz_1e21_V_per_m2": 2.89, "asymmetry": 0.0, "Vzz_axis": "along c", "isotope": "121Sb", "quadrupole_coupling_size_MHz": 37.9, "highest_NQR_line_MHz": 11.4}, "O": {"Vzz_1e21_V_per_m2": 6.43, "asymmetry": 0.76, "isotope": "17O", "quadrupole_coupling_size_MHz": 3.98, "highest_NQR_line_MHz": 1.1}}}, "structure": {"cell": {"a": 5.287, "c": 9.562}, "sites": [["Cd", "2b", 0, 0, 0], ["Ta", "2c", "1/3", "2/3", 0.25], ["Sb", "2d", "2/3", "1/3", 0.25], ["O", "12i", -0.001, 0.3671, 0.1381]], "relaxed_in": "r²SCAN", "starting_structure": "a calculated one from the Alexandria database"}, "ground_state": {"method": "r²SCAN", "program": "dft", "energy_above_hull_meV_per_atom": 58, "magnetic_order": "none"}, "notes_on_the_results": {"notes": ["By Löwdin's projections, Sb's p orbital along the axis of Vzz holds 0.57 electrons, and the two across it 0.59 each on average. These counts move charge from anions to cations, so they compare only between sites with like neighbours, and to about 0.03 electron. In our tests an imbalance of under 0.2 electron followed the gradient poorly."]}, "run_times": {"this_property": ["r²SCAN single point with electric field gradients (18 atoms, 196 k-points): 16 s on 4 vCPUs (Intel Xeon).", "r²SCAN single point (18 atoms, 196 k-points): 22 s on 4 vCPUs (Intel Xeon).", "Together these used 2.5 vCPU-minutes."]}}